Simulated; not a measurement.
{"formula": "PbCoTc2O8", "space_group": "C2/m", "property": "relaxed structure and formation energy", "method": {"name": "r²SCAN+U (U = 2.3 eV on Co)", "program": "dft", "known_error": "On oxides and halides with a U in our tests, it missed measured formation enthalpies by 0.03 eV per atom and volumes by 1% on average. Its competing phases and elements may have used any of our builds. Put on one zero, their energies agreed within 0.13 meV per atom in nine of ten, but about one magnetic run in fifty ended in another state."}, "notes": ["A learned potential took the relaxation's first steps, and DFT finished it. No distortion of lower symmetry was looked for, except any that an order of spins or orbitals brings, so the crystal may be unstable against one.", "The values with spin–orbit coupling rest on a further run, with no atom moved and the spins started along c. All the others leave it out. In our tests on four compounds of Pb, formation energies lay 0.12 eV per atom below measured enthalpies on average without the coupling, and 0.03 below with it.", "The hull is built from a list of measured and predicted phases of these elements, in the same method. Most of those were relaxed by a learned potential and then loosely by DFT, which in a few left the potential's cell as it was.", "The energies of the metals with a U, and of O₂, F₂ and Cl₂, each have a shift that is fitted to measured formation enthalpies.", "The density takes Tc's mass number as 98.", "The states at the Fermi level are averaged over about 0.1 eV.", "A label such as O1 counts that element's sites, in the structure's order.", "Through its 6 O, Pb shares edges with 2 Co, and corners with 6 Tc. Through its 6 O, Co shares edges with 2 Pb, and corners with 6 Tc. Through its 4 O, Tc shares corners with 3 Pb and 3 Co.", "The formation energy is relative to fcc Pb, Co's fitted energy, hcp Tc and O₂'s fitted energy.", "Our list of phases has no other structure of this formula, so none was compared.", "Technetium has no stable isotope, so this crystal is radioactive.", "r²SCAN+U can choose the wrong magnetic order, or give one to a crystal that really has none."], "caution": "Some of these results are doubtful; see the notes after them.", "values": {"formation_energy_eV_per_atom": -1.489, "energy_above_hull_meV_per_atom": 103, "band_gap_eV": 0.0, "states_at_fermi_level_per_eV_per_atom": 0.39, "unenhanced_sommerfeld_coefficient_mJ_per_K2_per_mol_of_atoms": 0.92, "density_g_per_cm3": 5.22, "volume_Å3_per_atom": 15.64, "magnetic_order": "ferrimagnetic", "kind_of_order_is_decided_in_this_method": false, "net_moment_μB_per_formula_unit": 1.0, "formation_energy_with_spin_orbit_eV_per_atom": -1.461, "band_gap_with_spin_orbit_eV": 0.0, "states_at_fermi_level_with_spin_orbit_per_eV_per_atom": 0.41, "dimensions_of_bonding": 3, "is_polar": false, "nearest_neighbours_Å": {"Tc–O": 1.74, "Co–O": 1.98, "Pb–O": 2.52}, "neighbours": {"Pb": "6 O (2 at 2.52 and 4 at 2.55 Å) [PbO₆ octahedron, angles 68 to 112°]", "Co": "6 O (2 at 1.98 and 4 at 2.11 Å) [CoO₆ octahedron, angles 85 to 95°]", "Tc": "4 O (1 at 1.74, 1 at 1.75 and 2 at 1.79 Å) [TcO₄ tetrahedron]", "O1": "1 Tc at 1.74 Å and 1 Co at 1.98 Å (Tc–O–Co 146°)", "O2": "1 Tc at 1.75 Å and 1 Pb at 2.52 Å (Tc–O–Pb 128°)", "O3": "1 Tc at 1.79 Å, 1 Co at 2.11 Å (Tc–O–Co 131°) and 1 Pb at 2.55 Å"}, "shortest_distances_of_other_pairs_Å": {"Co–Tc": 3.55, "Pb–Co": 3.65, "Pb–Tc": 3.73}, "lowest_mixture_of_other_formulas": [{"formula": "PbTc2O8", "space_group": "P31m", "share_of_atoms": 0.472, "formation_energy_eV_per_atom": -1.636, "structure_is_by_analogy": true}, {"formula": "Pb4Tc4O13", "space_group": "F-43m", "share_of_atoms": 0.212, "formation_energy_eV_per_atom": -1.653, "structure_is_from": "our own calculations"}, {"formula": "Co3O4", "space_group": "Fd-3m", "share_of_atoms": 0.194, "formation_energy_eV_per_atom": -1.309, "structure_is_from": "the Materials Project"}, {"formula": "TcO2", "space_group": "P2_1/c", "share_of_atoms": 0.121, "formation_energy_eV_per_atom": -1.766, "structure_is_from": "the Materials Project"}], "energy_above_that_mixture_meV_per_atom": 103}, "structure": {"cell": {"a": 8.888, "b": 5.786, "c": 7.301, "beta": 91.57}, "sites": [["Pb", "2a", 0, 0, 0], ["Co", "2c", 0, 0, 0.5], ["Tc", "4i", 0.3618, 0, 0.7202], ["O", "4i", 0.22, 0, 0.5506], ["O", "4i", 0.2769, 0, 0.9337], ["O", "8j", 0.0237, 0.2468, 0.2895]], "relaxed_in": "r²SCAN+U (U = 2.3 eV on Co)", "before_relaxation": {"source": "a calculated one from the Alexandria database", "space_group": "C2/m", "cell": {"a": 8.921, "b": 5.908, "c": 7.378, "beta": 91.77}, "sites": [["Pb", "2a", 0, 0, 0], ["Co", "2c", 0, 0, 0.5], ["Tc", "4i", 0.3615, 0, 0.7224], ["O", "4i", 0.2205, 0, 0.5487], ["O", "4i", 0.2778, 0, 0.9376], ["O", "8j", 0.0266, 0.2454, 0.2893]]}}, "notes_on_the_results": {"notes": ["The magnetic order is undecided, since the lowest states are too close to rank with confidence.", "Occupations of the d shells' natural orbitals, out of 1 for each spin, with U = 2.3 eV on Co: Co, majority 0.99 × 3, 0.98, 0.97 and minority 0.98, 0.97, 0.13, 0.12, 0.11.", "The electrons with a U may settle in several states, and this is the lowest that a search found in this cell.", "The crystal comes out as a metal with its U, which suits insulators: a U favours moments, and an order of charges or orbitals that would open a gap can be missed."]}, "run_times": {"relaxation_and_ground_state": ["The learned potential PET-OMat, first guess at the structure, which DFT may not use (12 atoms): 10 s on 4 vCPUs (AMD EPYC).", "r²SCAN+U single point (12 atoms, 48 k-points, spin-polarised): 4.1 min on 4 vCPUs (Intel Xeon).", "r²SCAN+U search for the lowest filling of the orbitals, 2 runs (12 atoms, 18 k-points, spin-polarised, light settings): 16 s to 4.3 min each on 4 vCPUs (Intel Xeon).", "r²SCAN+U single point, 5 runs (12 atoms): from 9 s (36 k-points, spin-polarised, light settings) to 35 s (48 k-points, spin-polarised) on 4 vCPUs (Intel Xeon), summing to 1.7 min.", "r²SCAN+U single point, 20 runs (spin-polarised): from 5 s (12 atoms, 196 k-points, light settings) to 69 s (24 atoms, 240 k-points) on 16 vCPUs, summing to 7.9 min.", "r²SCAN+U relaxation, 2 runs (spin-polarised, 7 steps): 49 s (12 atoms, 200 k-points) and 77 s (24 atoms, 120 k-points) on 16 vCPUs (Intel Xeon).", "r²SCAN+U single point with band energies, 2 runs (12 atoms, 480 k-points, spin-polarised): 27 s (bands at 16 k-points) and 42 s (bands at 320 k-points) on 16 vCPUs (Intel Xeon).", "r²SCAN+U single point with density of states (12 atoms, 147 k-points, 1,176-point k-mesh for the density of states, spin-polarised): 11 s on 16 vCPUs (AMD EPYC).", "r²SCAN+U+SOC single point with density of states (12 atoms, 147 k-points, 1,176-point k-mesh for the density of states): 4.2 min on 16 vCPUs (Intel Xeon).", "Together these used 4.9 vCPU-hours."]}}